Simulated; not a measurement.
{"formula": "Na2CaNpBr8", "space_group": "P2/m", "property": "relaxed structure and formation energy", "method": {"name": "r²SCAN+U (U = 1 eV on Np)", "program": "dft", "known_error": "On 18 oxides and halides of Np and Pu in our tests, each left out of the fit of its elements' energies, it missed measured formation enthalpies by 0.04 eV per atom on average, but, partly against estimated enthalpies, it put some halides 0.05 to 0.27 too low."}, "notes": ["A learned potential took the relaxation's first steps, and DFT finished it. No distortion of lower symmetry was looked for, except any that an order of spins or orbitals brings, so the crystal may be unstable against one.", "The values with spin–orbit coupling rest on a further run, with no atom moved and the spins started along c. All the others leave it out.", "The hull is built from a list of measured and predicted phases of these elements, in the same method. Most of those were relaxed by a learned potential and then loosely by DFT, which in a few left the potential's cell as it was.", "The energies of the metals with a U, and of O₂, F₂ and Cl₂, each have a shift that is fitted to measured formation enthalpies.", "In our tests on halides, partly against estimated enthalpies, the method favoured trivalent Np too much, by up to 0.25 eV per atom, which bears on the energy above the hull.", "A label such as Br1 counts that element's sites, in the structure's order.", "The formation energy is relative to bcc Na, fcc Ca, Np's fitted energy and solid Br₂.", "Our list of phases has no other structure of this formula, so none was compared.", "The moments on neptunium are the spins alone, without the orbital moment, which opposes the spin and is usually as large or larger. The real moments on neptunium, and their order, may be quite different, or they may vanish.", "Neptunium has no stable isotope, so this crystal is radioactive.", "Its gap is called direct or indirect in the zone of the magnetic cell, which is twice as large as the crystal's primitive cell and folds its bands.", "The formation energy isn't corrected for spin–orbit coupling.", "In our tests on NpO₂ and PuO₂, the gap in r²SCAN+U was 0.9 to 1.4 eV too narrow (against the measured gaps in McCleskey et al., J. Appl. Phys. 113, 013515, 2013).", "r²SCAN+U can choose the wrong magnetic order, or give one to a crystal that really has none."], "caution": "Some of these results are doubtful; see the notes after them.", "values": {"formation_energy_eV_per_atom": -1.832, "energy_above_hull_meV_per_atom": 28, "band_gap_eV": 1.52, "gap_is_direct": false, "least_direct_gap_eV": 1.53, "density_g_per_cm3": 3.98, "volume_Å3_per_atom": 33.48, "magnetic_order": "antiferromagnetic", "kind_of_order_is_decided_in_this_method": false, "net_moment_μB_per_formula_unit": 0.0, "band_gap_with_spin_orbit_eV": 1.46, "dimensions_of_bonding": 3, "is_polar": false, "nearest_neighbours_Å": {"Np–Br": 2.76, "Ca–Br": 2.78, "Na–Br": 2.83}, "neighbours": {"Na": "6 Br (2 at 2.83, 2 at 3.02 and 2 at 3.10 Å) [NaBr₆ octahedron, angles 82 to 96°]", "Ca": "6 Br (2 at 2.78 and 4 at 2.99 Å) [CaBr₆ octahedron, angles 79 to 101°]", "Np": "6 Br (2 at 2.76 and 4 at 2.79 Å) [NpBr₆ octahedron, angles 87 to 93°]", "Br1": "1 Ca at 2.78 Å and 2 Na at 2.83 Å", "Br2": "1 Np at 2.76 Å and 2 Na at 3.02 Å", "Br3": "1 Np at 2.79 Å, 1 Ca at 2.99 Å and 1 Na at 3.10 Å"}, "lowest_mixture_of_other_formulas": [{"formula": "Na2NpBr6", "space_group": "P-3m1", "share_of_atoms": 0.75, "formation_energy_eV_per_atom": -1.71, "structure_is_by_analogy": true}, {"formula": "CaBr2", "space_group": "R-3m", "share_of_atoms": 0.25, "formation_energy_eV_per_atom": -2.313, "structure_is_from": "Alexandria"}], "energy_above_that_mixture_meV_per_atom": 28}, "structure": {"cell": {"a": 6.635, "b": 8.666, "c": 6.998, "beta": 93.1}, "sites": [["Na", "2i", 0, 0.2366, 0], ["Ca", "1g", 0.5, 0, 0.5], ["Np", "1h", 0.5, 0.5, 0.5], ["Br", "2m", 0.2389, 0, 0.1751], ["Br", "2n", 0.2444, 0.5, 0.1752], ["Br", "4o", 0.2712, 0.2656, 0.6546]], "relaxed_in": "r²SCAN+U (U = 1 eV on Np)", "before_relaxation": {"source": "a calculated one from the Alexandria database", "space_group": "P2/m", "cell": {"a": 6.829, "b": 8.745, "c": 7.105, "beta": 94.38}, "sites": [["Na", "2i", 0, 0.2362, 0], ["Ca", "1g", 0.5, 0, 0.5], ["Np", "1h", 0.5, 0.5, 0.5], ["Br", "2m", 0.235, 0, 0.1788], ["Br", "2n", 0.2411, 0.5, 0.1804], ["Br", "4o", 0.2834, 0.267, 0.6555]]}}, "notes_on_the_results": {"notes": ["The lowest orders that were compared lie within 1 meV per magnetic atom of each other, so in this method the crystal would order only below about 10 K, if at all, unless other pairs of spins couple more strongly.", "Through its 6 Br, Na shares edges with 2 Na, and corners with 4 Ca and 4 Np. Through its 6 Br, Ca shares edges with 2 Np, and corners with 8 Na. Through its 6 Br, Np shares edges with 2 Ca, and corners with 8 Na.", "The CaBr₂ in the mixture lies 8 meV per atom below a measured form, which is in space group Pnnm (COD 4031227).", "The magnetic order is undecided, since the lowest states are too close to rank with confidence.", "Occupations of the f shells' natural orbitals, out of 1 for each spin, with U = 1 eV on Np: Np, majority 1.00 × 3, 0.18, 0.16, 0.14, 0.00 and minority 0.10 × 2, 0.08, 0.03, 0.02 × 2, 0.00. These 5f orbitals are found without spin–orbit coupling, which would mix them, so the real states are combinations of them.", "The electrons with a U may settle in several states, and this is the lowest that a search found in this cell."]}, "run_times": {"relaxation_and_ground_state": ["The learned potential PET-OMat, first guess at the structure, which DFT may not use (12 atoms): 10 s on 4 vCPUs (Intel Xeon).", "r²SCAN+U single point, 12 runs: from 21 s (12 atoms, 24 k-points, light settings) to 75 s (24 atoms, 12 k-points, spin-polarised, light settings) on 4 vCPUs (Intel Xeon), summing to 9.9 min.", "r²SCAN+U single point, 7 runs (spin-polarised): from 15 s (24 atoms, 18 k-points, light settings) to 65 s (12 atoms, 108 k-points) on 16 vCPUs (Intel Xeon), summing to 4.1 min.", "r²SCAN+U search for the lowest filling of the orbitals, 2 runs (spin-polarised, light settings): 61 s (24 atoms, 5 k-points) and 98 s (12 atoms, 8 k-points) on 4 vCPUs (Intel Xeon).", "r²SCAN+U relaxation (12 atoms, 24 k-points, spin-polarised, 9 steps): 3.5 min on 16 vCPUs (Intel Xeon).", "r²SCAN+U single point with band energies, 3 runs (24 atoms, spin-polarised): from 30 s (12 k-points, bands at 12 k-points) to 1.9 min (54 k-points, bands at 31 k-points) on 16 vCPUs (Intel Xeon), summing to 4.3 min.", "r²SCAN+U+SOC single point with band energies (24 atoms, 12 k-points, bands at 12 k-points): 6.6 min on 16 vCPUs (Intel Xeon).", "Together these used 5.8 vCPU-hours."]}}